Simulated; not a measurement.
{"formula": "Cm6HfO12", "space_group": "R-3", "property": "lattice thermal conductivity", "of": {"temperature_K": 600}, "method": {"name": "the phonons' Boltzmann equation with three-phonon, four-phonon and isotope scattering but none by electrons or spins, and wave-like tunnelling between branches, on forces from r²SCAN", "program": "The DFT code, phono3py 4.13 and FourPhonon 1.3, with our own scripts for the force constants", "known_error": "In our test on six metals, against the lattice's part in published calculations that have the electrons' scattering, three came within 15% and three were about 2 to 4 times too high, and four carbides and nitrides that we checked for their high values were 4 to 9 times too high."}, "notes": ["The crystal is taken as perfectly ordered, and any mixing of its elements on one kind of site, as in a solid solution, would usually lower the conductivity, and greatly if their masses differ widely.", "The conductivity is a mean over directions, for the perfect lattice as it is at 0 K, whether or not that survives to this temperature.", "The force constants were fitted to the forces in 72 randomly displaced supercells, without the long-range forces of Born charges, which need a gap.", "The forces are those of the ferromagnetic state that was calculated, at 0 K. Heat that the spins carry is left out, and so is their scattering of phonons. That scattering would lower the lattice's part, above all where the spins are disordered.", "In r²SCAN the crystal has no gap, or one of under 0.1 eV. Heat that electrons carry, which is most of a good metal's, is left out, and so is their scattering of phonons. In our test, InAs, InSb and black phosphorus, whose calculated gaps are under 0.1 eV, came within 13% of their measured conductivities. Cu, TiC and θ-TaN came within 15% of the lattice's part in published calculations that have that scattering, but W was 4 times as high. Al was about 2 to 3.5 times as high as published even without it. TiN, HfN, TaC and NbC, which were checked for their high values, were 4 to 9 times as high as published lattice parts.", "The strongest bonds set the cubic forces' share, which says little of a loosely held atom.", "The carriers' medians are weighted by the heat that each mode carries, and that of the free path needn't be the product of the other two. These medians follow whichever modes still carry the heat, so more scattering can raise them.", "Branches are counted from the lowest at each wavevector.", "The phonons' mesh has 375 wavevectors, and a listed mode's share of the heat is that of all its equivalent wavevectors together. The modes nearest Γ also stand for the longer waves that the mesh misses, so their shares, and those of the lowest frequencies, depend on the mesh.", "Tunnelling between branches is in the conductivity, and is left out of the shares of the heat and of the medians.", "The heat capacity and the diffusivity too are the vibrations' alone.", "The supercells' electrons are smeared by 0.2 eV, which weakens any anomaly that comes from the Fermi surface.", "Cm is taken as one isotope, and the defects that radioactive decay leaves in a real crystal, which lower its conductivity, are left out.", "Wavevectors q are in the reciprocal axes of the conventional cell.", "The vibrations are calculated without spin–orbit coupling, which can shift them with such heavy atoms.", "We haven't tested the vibrations of any compound of Np, Pu, Am or Cm against measurement.", "The remaining notes are on the crystal's structure and ground state.", "Nearly all the compounds of Cm from which the hull is built are copies of like elements' compounds, so a missing competing phase is likelier than usual.", "A partly filled 5f shell has several states in r²SCAN, and a calculation can end in one that is up to 0.1 eV per atom above the lowest, with another gap and another ranking of the magnetic orders.", "The ground state's moments on curium are the spins alone, without the orbital moments that spin–orbit coupling brings. The real moments on curium, and their order, may be quite different, or they may vanish.", "r²SCAN can choose the wrong magnetic order in a metal."], "caution": "Some of these results are doubtful; see the notes after them.", "values": {"conductivity_W_per_m_K": 2.8, "conductivity_by_axis_W_per_m_K": {"a": 2.8, "b": 2.8, "c": 2.9}, "isotopically_pure_conductivity_W_per_m_K": 2.8, "conductivity_in_100_nm_grains_W_per_m_K": 2.1, "conductivity_by_axis_within_one_100_nm_grain_W_per_m_K": {"a": 2.1, "b": 2.1, "c": 2.1}, "frequency_below_which_heat_is_carried_in_100_nm_grains_cm-1": {"50%": 49, "90%": 122}, "percent_of_heat_by_the_lowest_three_branches_in_100_nm_grains": 72, "lattice_thermal_diffusivity_mm2_per_s": 1.1, "isochoric_heat_capacity_MJ_per_m3_K": 2.71, "heat_carriers": {"median_free_path_nm": 34, "median_speed_km_per_s": 2.3, "median_lifetime_ps": 12, "percent_of_heat_capacity_that_carries_half_the_heat": 0.46}, "frequency_below_which_heat_is_carried_cm-1": {"50%": 41, "90%": 108}, "percent_of_heat_by_frequency_cm-1": {"0 to 20": 16, "20 to 40": 33, "40 to 60": 23, "60 to 80": 12, "80 to 100": 5, "100 to 120": 5, "120 to 140": 2, "over 140": 5}, "percent_of_heat_by_branch": {"1": 24, "2": 32, "3": 25, "4": 2, "5": 1, "6": 1, "7 to 57": 16}, "modes_that_carry_the_most_heat": [{"branch": 2, "at": "q = (1/5, 0, 0)", "equivalent_wavevectors": 6, "frequency_cm-1": 19, "speed_km_per_s": 2.4, "lifetime_ps": 90, "percent_of_heat": 9.7}, {"branch": 3, "at": "q = (1/5, 0, 0)", "equivalent_wavevectors": 6, "frequency_cm-1": 36, "speed_km_per_s": 4.6, "lifetime_ps": 17, "percent_of_heat": 6.7}, {"branch": 3, "at": "q = (0, 1/5, 1/5)", "equivalent_wavevectors": 6, "frequency_cm-1": 48, "speed_km_per_s": 4.3, "lifetime_ps": 15, "percent_of_heat": 4.5}, {"branch": 3, "at": "q = (0, 0, 1/5)", "equivalent_wavevectors": 2, "frequency_cm-1": 34, "speed_km_per_s": 4.7, "lifetime_ps": 25, "percent_of_heat": 3.5}, {"branch": 3, "at": "q = (1/5, 0, 1/5)", "equivalent_wavevectors": 6, "frequency_cm-1": 47, "speed_km_per_s": 4.3, "lifetime_ps": 12, "percent_of_heat": 3.4}, {"branch": 1, "at": "q = (1/5, 0, 1/5)", "equivalent_wavevectors": 6, "frequency_cm-1": 25, "speed_km_per_s": 2.3, "lifetime_ps": 40, "percent_of_heat": 3.4}, {"branch": 1, "at": "q = (1/5, 0, 0)", "equivalent_wavevectors": 6, "frequency_cm-1": 18, "speed_km_per_s": 2.3, "lifetime_ps": 26, "percent_of_heat": 2.6}, {"branch": 2, "at": "q = (0, 1/5, 1/5)", "equivalent_wavevectors": 6, "frequency_cm-1": 27, "speed_km_per_s": 2.5, "lifetime_ps": 21, "percent_of_heat": 2.2}], "heat_capacity_weighted_anharmonic_linewidth_percent_of_frequency": 4.9, "cubic_forces_at_classical_thermal_displacements_percent_of_harmonic": 23, "four_phonon_percent_of_heat_carrying_phonons_scattering": 8, "tunnelling_percent_of_conductivity": 18}, "structure": {"cell": {"a": 10.041, "c": 9.568}, "sites": [["Cm", "18f", 0.0497, 0.2597, 0.6544], ["Hf", "3a", 0, 0, 0], ["O", "18f", 0.0355, 0.2226, 0.3998], ["O", "18f", 0.0393, 0.1986, 0.8915]], "relaxed_in": "r²SCAN", "starting_structure": "a guess, made by putting other elements into another crystal's structure, with its cell estimated from like compounds, by learned potentials and a fit to DFT's volumes"}, "ground_state": {"method": "r²SCAN", "program": "dft", "energy_above_hull_meV_per_atom": 0, "magnetic_order": "ferromagnetic"}, "notes_on_the_results": {"notes": ["Its phonons live so long that scattering by electrons, which is left out, may well dominate. So the conductivity may be several times too high, and fall too fast with temperature.", "The conductivity would be 7% higher without four-phonon scattering, and unchanged in the relaxation-time approximation.", "Our own correction for the longest sound waves, which phono3py's mesh samples poorly, gives 15% of the conductivity.", "The grains' walls are taken to scatter every phonon. The conductivity in grains includes 0.51 W/(m K) of tunnelling, which was calculated again with the walls' scattering added to the modes' widths. The values by axis within one grain include tunnelling.", "Tunnelling isn't calculated again for the mean values without four-phonon scattering and with one isotope of each element, but is held at 0.51 W/(m K).", "By the fitted force constants, the lowest optical mode at Γ is 81 cm⁻¹, moving the atoms mostly perpendicular to c, with 97% of its kinetic energy on Cm; and the lowest mode of the waves that double the cell, at q = (1/2, 0, 1/2), is 55 cm⁻¹, moving the atoms mostly perpendicular to c, with 79% of its kinetic energy on Cm and 15% on Hf. A mode can be low because its atoms are heavy, so these shares needn't show which atom is held most loosely.", "At 600 K its phonons are strongly damped. Heat then also shifts their frequencies, which is left out, and can change the value by a third or more.", "A separate calculation of its harmonic spectrum, by frozen waves, found no imaginary mode at its own wavevectors.", "The remaining notes are on the crystal's structure and ground state.", "r²SCAN puts the filled 5f levels of curium too high and the empty ones too low, which can close a gap, and then makes its magnetic order unreliable. Such salts are usually insulators, so the real crystal may well have a gap.", "Spin–orbit coupling takes the ground state's density of states at the Fermi level from 0.35 to 0.47 per eV per atom."]}, "run_times": {"this_property": ["Drawing of randomly displaced supercells: 2 s on 4 vCPUs (AMD EPYC).", "r²SCAN single point, 78 runs (spin-polarised): from 1.9 min (57 atoms, 18 k-points) to 1.9 h (95 atoms, 36 k-points) on 16 vCPUs, summing to 25 h.", "phono3py and FourPhonon, phonon Boltzmann transport with three-phonon scattering and randomly sampled four-phonon processes, after a fit of force constants to given forces (19 atoms, 375 three-phonon q-points): 3.5 min on 16 vCPUs (AMD EPYC).", "Together these used 406 vCPU-hours."]}}